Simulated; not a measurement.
{"material": "amorphous SiO₂/largely crystalline HfO₂ with an oxide layer of 75% Th and 25% B", "family": "dipole layers between amorphous silica and largely crystalline hafnia", "design": {"dopant": "B", "codopant": "Th", "share": 75}, "added_cations_1e14_per_cm2": {"B": 1.81, "Th": 5.44}, "method": "Learned potentials made this structure. NEP89 quenched the two films, and PET-MAD relaxed them, and then, with every mass set to 25 u, melted the middle of the stack at 5000 K, held it at 3200 K for 4.5 ps, cooled it to 1400 K in 9 ps and then to 100 K, and relaxed it. r²SCAN at 500 eV (PAW, Γ point, dipole correction) then relaxed it for up to 12 steps, towards 0.12 eV/Å. Atoms tagged 0 stayed where the potentials put them, and those tagged 2 moved as one body. The undoped stacks' and crystalline oxides' values were calculated beforehand in the DFT code, with the same PAW files. A threshold shift is the vacuum step of a blank, which is the same stack with a layer of HfO₂, less this stack's.", "check_against_measurements": "This method missed its check: for six elements, differences between mean shifts were 0.32 V off, where 0.25 was allowed and predicting no change gives 0.44. That supports a large change's direction, and not its size. The other quantities are unchecked. No measured shift was compared for B. No measured shift was compared for Th.", "limits": "There is no silicon channel, gate metal or fixed charge, and the layer was put at the interface by hand. The potentials have no explicit long-range electrostatics. PET-MAD's energies favour large dipoles more than r²SCAN's do, so it probably exaggerates differences between layers. The slab's free faces can set its gap. The melt's height is fixed by an assumed volume for each oxide, which the added thickness mostly repeats.", "note": "This is one small glass. Its step scatters from glass to glass by 0.6 to 1.2 V, depending on the layer, so only the mean of many is a prediction. A state's shares are as the DFT code divides it among the atoms, and another division would give other shares.", "zero_of_the_shifts": "The blank only adds HfO₂ to HfO₂, which should shift nothing, yet its vacuum step lies 0.26 ± 0.05 V from that of the stack with no layer, for an unknown cause. So the zero of these shifts is unsure by about that much, and those from the blank were mostly more negative than the measured ones.", "threshold_shift_of_all_cells_V": {"mean": -0.376, "standard_error": 0.064, "cells": 128, "mean_from_the_stack_with_no_layer": -0.111}, "r2SCAN": {"vacuum_step_hafnia_less_silica_eV": -1.13, "slab_gap_eV": 4.091, "highest_filled_state_shares": {"O": 0.93, "Si": 0.0, "Hf": 0.03, "Th": 0.04, "B": 0.0}, "lowest_empty_state_shares": {"O": 0.39, "Si": 0.0, "Hf": 0.61, "Th": 0.0, "B": 0.0}, "threshold_shift_V": -0.42, "largest_force_left_eV_per_angstrom": 0.158, "dopants": {"B": {"effective_coordination_number": 2.94, "oxygen_bond_angstrom": 1.372, "share_of_its_oxygens_on_Si": 0.0, "share_of_its_oxygens_on_Hf": 0.67}, "Th": {"effective_coordination_number": 5.43, "oxygen_bond_angstrom": 2.331, "share_of_its_oxygens_on_Si": 0.42, "share_of_its_oxygens_on_Hf": 0.42}}, "Si_O_Si_bridges": 43, "oxygens_on_one_Si": 10, "O_O_bonds": 0}, "structure_from_the_learned_potentials": {"cell_angstrom": [10.5, 10.5, 30.0], "elements": "O O Si O O O O O O O Si O O O Si Si O O Si Si O O Si Si O O Si O Si Si O Si Si Si Si Si O Si Si O Si O Si O O O O O Si O O O O O O Si O O O O O O O Si O O Si O O O O O Hf O O Hf O O O O O Hf Hf Hf O Hf O O O O Hf O O O Hf O O Hf Hf O O O O O O O Hf O O O Hf Hf Hf O O O O O O O O Hf O O O Hf Hf Hf O Hf O Hf O O Hf O O O O Hf Hf Hf O O O O Th B O O O Th O Th O Th O O O O O Th Th O B O O", "tags": "01011101001011010000100101111100011100000000010100001111011111011111100021121221221111222221221111221121121221112112212122112112122221121122122111111111111111111111111", "positions_angstrom": [[8.918, 8.432, 8.581], [3.412, 10.036, 12.49], [9.775, 1.052, 7.348], [6.674, 9.316, 9.709], [8.783, 10.222, 10.855], [5.64, 0.681, 11.446], [4.837, 8.443, 8.179], [9.723, 6.06, 13.77], [6.283, 1.078, 8.795], [0.777, 1.049, 6.76], [7.036, 7.805, 12.552], [5.702, 6.305, 5.751], [1.324, 10.292, 10.76], [5.011, 6.615, 10.189], [7.134, 6.383, 6.623], [1.801, 10.022, 12.315], [3.78, 4.45, 5.496], [2.109, 9.531, 5.635], [1.842, 8.138, 6.477], [5.511, 2.351, 8.149], [7.563, 2.012, 15.597], [2.535, 3.349, 7.45], [4.111, 5.93, 6.147], [8.088, 3.88, 10.646], [6.579, 3.515, 7.927], [1.311, 8.53, 12.651], [0.612, 1.096, 10.106], [4.314, 4.793, 11.921], [8.861, 1.144, 11.651], [8.204, 8.922, 10.028], [4.159, 5.885, 7.77], [8.142, 3.76, 7.649], [2.794, 3.078, 9.019], [1.682, 3.575, 13.988], [2.711, 4.62, 11.61], [9.326, 4.562, 13.34], [8.94, 2.442, 7.048], [2.239, 0.499, 6.333], [9.228, 8.556, 6.991], [8.087, 7.658, 6.221], [5.133, 6.892, 8.614], [8.111, 5.044, 6.624], [3.501, 2.99, 6.185], [4.367, 2.756, 9.218], [4.866, 2.257, 6.675], [10.308, 1.803, 11.316], [2.849, 6.98, 5.828], [6.593, 4.484, 10.74], [3.508, 9.333, 8.509], [3.264, 0.193, 7.615], [6.653, 6.576, 8.165], [2.259, 8.384, 8.046], [8.05, 7.817, 11.226], [1.841, 5.866, 12.122], [2.364, 3.311, 12.531], [4.991, 10.182, 12.644], [0.204, 7.961, 6.533], [2.495, 4.324, 10.022], [7.808, 2.311, 11.086], [6.353, 6.329, 12.512], [5.748, 8.795, 12.373], [2.044, 2.527, 15.148], [8.663, 4.085, 9.16], [5.673, 0.051, 9.924], [4.106, 10.051, 9.84], [9.089, 4.516, 11.728], [5.569, 5.591, 11.323], [1.819, 1.916, 9.483], [7.944, 4.147, 14.074], [9.102, 10.183, 6.738], [2.8, 1.732, 5.403], [9.939, 0.973, 8.967], [10.337, 7.955, 24.171], [8.368, 6.486, 16.911], [9.862, 4.756, 18.719], [6.836, 2.708, 24.173], [1.534, 4.816, 20.723], [1.59, 4.001, 24.545], [3.337, 1.232, 22.784], [3.363, 10.156, 18.863], [10.335, 9.207, 22.587], [3.337, 2.706, 24.171], [6.86, 9.13, 20.428], [10.491, 8.747, 20.519], [8.51, 1.078, 13.216], [1.812, 6.237, 19.046], [8.587, 1.562, 24.597], [3.337, 6.483, 22.785], [6.838, 6.482, 22.785], [8.585, 9.251, 24.545], [8.587, 5.37, 23.072], [8.537, 10.442, 20.963], [10.338, 6.485, 22.781], [1.586, 1.56, 24.595], [1.524, 0.725, 18.98], [6.729, 0.215, 19.093], [8.616, 5.215, 20.911], [10.112, 3.77, 20.485], [3.337, 7.956, 24.172], [5.086, 1.56, 24.597], [5.007, 10.33, 20.961], [1.224, 0.843, 17.059], [10.336, 1.234, 22.785], [3.314, 7.442, 18.536], [5.417, 3.556, 15.054], [5.087, 6.81, 24.597], [8.707, 1.034, 19.264], [6.836, 9.206, 22.589], [10.336, 3.957, 22.591], [5.227, 7.891, 20.155], [8.595, 6.548, 19.111], [6.786, 4.07, 20.473], [6.838, 7.955, 24.172], [1.785, 7.642, 20.662], [8.338, 2.685, 20.496], [5.083, 4.001, 24.546], [8.583, 4.002, 24.547], [8.615, 7.886, 20.695], [6.837, 1.233, 22.785], [5.077, 5.102, 21.011], [8.589, 6.81, 24.597], [5.087, 0.12, 23.072], [10.06, 9.199, 15.387], [2.896, 2.062, 19.748], [3.336, 3.956, 22.587], [3.524, 3.808, 20.469], [4.834, 1.088, 19.101], [1.586, 0.12, 23.07], [6.915, 5.28, 18.856], [5.086, 5.37, 23.073], [5.086, 9.25, 24.545], [8.585, 0.121, 23.072], [6.836, 3.955, 22.589], [7.259, 8.041, 18.643], [3.444, 8.855, 20.418], [1.585, 9.251, 24.543], [5.34, 2.701, 20.217], [3.316, 4.76, 18.768], [3.337, 9.205, 22.588], [10.337, 2.706, 24.173], [5.342, 7.103, 18.082], [1.586, 5.371, 23.073], [1.586, 6.81, 24.597], [5.756, 8.276, 16.604], [0.051, 3.557, 13.763], [5.228, 5.483, 16.868], [7.358, 4.437, 16.428], [7.866, 1.62, 16.846], [7.681, 2.483, 17.906], [5.42, 0.466, 13.975], [10.496, 7.291, 18.954], [0.039, 0.855, 15.248], [8.572, 0.466, 17.097], [1.145, 6.925, 13.96], [2.253, 4.99, 14.638], [6.481, 2.335, 13.579], [0.077, 2.131, 19.462], [9.698, 3.986, 16.475], [10.243, 10.081, 19.046], [1.593, 10.217, 20.897], [4.594, 2.169, 17.473], [7.93, 8.583, 16.109], [3.601, 3.843, 16.492], [7.688, 8.104, 13.972], [10.435, 4.611, 17.394], [1.183, 5.189, 17.3], [1.141, 0.488, 13.406]]}, "structure_after_r2SCAN": {"cell_angstrom": [10.5, 10.5, 30.0], "elements": "O O Si O O O O O O O Si O O O Si Si O O Si Si O O Si Si O O Si O Si Si O Si Si Si Si Si O Si Si O Si O Si O O O O O Si O O O O O O Si O O O O O O O Si O O Si O O O O O Hf O O Hf O O O O O Hf Hf Hf O Hf O O O O Hf O O O Hf O O Hf Hf O O O O O O O Hf O O O Hf Hf Hf O O O O O O O O Hf O O O Hf Hf Hf O Hf O Hf O O Hf O O O O Hf Hf Hf O O O O Th B O O O Th O Th O Th O O O O O Th Th O B O O", "tags": "01011101001011010000100101111100011100000000010100001111011111011111100021121221221111222221221111221121121221112112212122112112122221121122122111111111111111111111111", "positions_angstrom": [[8.918, 8.432, 8.581], [3.361, 10.061, 12.394], [9.775, 1.052, 7.348], [6.696, 9.302, 9.669], [8.845, 10.132, 10.826], [5.677, 0.554, 11.457], [4.837, 8.443, 8.179], [9.573, 5.911, 13.94], [6.283, 1.078, 8.795], [0.777, 1.049, 6.76], [6.956, 7.676, 12.448], [5.702, 6.305, 5.751], [1.317, 10.145, 10.626], [5.02, 6.542, 10.172], [7.134, 6.383, 6.623], [1.778, 9.79, 12.175], [3.78, 4.45, 5.496], [2.109, 9.531, 5.635], [1.842, 8.138, 6.477], [5.511, 2.351, 8.149], [7.606, 1.441, 15.487], [2.535, 3.349, 7.45], [4.111, 5.93, 6.147], [8.039, 3.815, 10.632], [6.579, 3.515, 7.927], [1.537, 8.241, 12.449], [0.671, 1.024, 10.054], [4.186, 4.79, 11.903], [8.966, 1.064, 11.587], [8.207, 8.87, 10.011], [4.159, 5.885, 7.77], [8.142, 3.76, 7.649], [2.794, 3.078, 9.019], [1.568, 3.414, 13.922], [2.589, 4.527, 11.619], [9.219, 4.449, 13.368], [8.94, 2.442, 7.048], [2.239, 0.499, 6.333], [9.228, 8.556, 6.991], [8.087, 7.658, 6.221], [5.133, 6.892, 8.614], [8.111, 5.044, 6.624], [3.501, 2.99, 6.185], [4.367, 2.756, 9.218], [4.866, 2.257, 6.675], [10.407, 1.733, 11.285], [2.849, 6.98, 5.828], [6.489, 4.305, 10.708], [3.508, 9.333, 8.509], [3.264, 0.193, 7.615], [6.653, 6.576, 8.165], [2.259, 8.384, 8.046], [8.0, 7.729, 11.16], [1.601, 5.639, 12.183], [2.319, 3.164, 12.488], [4.937, 9.987, 12.572], [0.204, 7.961, 6.533], [2.418, 4.295, 10.01], [7.889, 2.214, 11.034], [6.355, 6.167, 12.462], [5.607, 8.576, 12.203], [1.886, 2.2, 14.951], [8.663, 4.085, 9.16], [5.691, 0.02, 9.9], [4.118, 10.052, 9.828], [8.944, 4.511, 11.76], [5.501, 5.46, 11.291], [1.888, 1.839, 9.448], [7.894, 3.853, 14.105], [9.102, 10.183, 6.738], [2.8, 1.732, 5.403], [9.939, 0.973, 8.967], [10.325, 7.14, 24.024], [8.408, 5.73, 16.805], [9.719, 3.927, 18.564], [6.825, 1.892, 24.026], [1.518, 4.031, 20.583], [1.578, 3.185, 24.398], [3.325, 0.416, 22.637], [3.353, 9.394, 18.68], [10.323, 8.391, 22.44], [3.325, 1.89, 24.024], [6.856, 8.358, 20.284], [10.485, 7.985, 20.357], [8.61, 0.927, 13.139], [1.842, 5.472, 18.934], [8.575, 0.746, 24.451], [3.325, 5.667, 22.639], [6.826, 5.666, 22.638], [8.573, 8.435, 24.398], [8.575, 4.554, 22.926], [8.562, 9.643, 20.8], [10.326, 5.669, 22.635], [1.574, 0.744, 24.449], [1.52, -0.023, 18.8], [6.722, -0.564, 18.955], [8.603, 4.421, 20.783], [10.091, 2.984, 20.342], [3.325, 7.14, 24.026], [5.075, 0.744, 24.45], [4.987, 9.548, 20.811], [1.292, 0.308, 16.892], [10.324, 0.418, 22.638], [3.304, 6.7, 18.345], [5.407, 2.998, 15.028], [5.076, 5.994, 24.45], [8.692, 0.268, 19.12], [6.824, 8.39, 22.442], [10.324, 3.141, 22.444], [5.217, 7.132, 19.991], [8.597, 5.779, 19.007], [6.775, 3.277, 20.334], [6.826, 7.139, 24.025], [1.794, 6.866, 20.518], [8.335, 1.887, 20.371], [5.071, 3.185, 24.399], [8.572, 3.186, 24.4], [8.624, 7.103, 20.582], [6.825, 0.417, 22.639], [5.078, 4.302, 20.877], [8.577, 5.994, 24.451], [5.075, -0.696, 22.926], [10.26, 8.572, 15.184], [2.888, 1.276, 19.616], [3.325, 3.14, 22.44], [3.522, 3.014, 20.33], [4.825, 0.339, 18.908], [1.574, -0.695, 22.923], [6.902, 4.539, 18.752], [5.075, 4.555, 22.926], [5.074, 8.434, 24.399], [8.574, -0.694, 22.925], [6.825, 3.139, 22.442], [7.29, 7.299, 18.521], [3.436, 8.109, 20.258], [1.573, 8.435, 24.396], [5.332, 1.918, 20.061], [3.347, 4.017, 18.664], [3.325, 8.389, 22.441], [10.325, 1.89, 24.026], [5.362, 6.445, 17.907], [1.574, 4.555, 22.926], [1.574, 5.994, 24.451], [5.894, 7.566, 16.415], [-0.042, 3.431, 13.655], [5.21, 4.807, 16.806], [7.33, 3.75, 16.44], [7.825, 0.938, 16.713], [7.581, 1.702, 17.832], [5.423, 0.13, 13.942], [10.502, 6.492, 18.819], [0.013, 0.546, 15.154], [8.55, -0.228, 16.896], [1.05, 6.853, 13.991], [2.145, 4.744, 14.691], [6.527, 1.972, 13.479], [0.068, 1.354, 19.323], [9.777, 2.947, 16.41], [10.249, 9.304, 18.843], [1.579, 9.437, 20.736], [4.537, 1.458, 17.337], [8.096, 7.884, 15.973], [3.546, 3.2, 16.378], [7.602, 8.061, 13.848], [10.429, 3.673, 17.33], [1.174, 4.24, 17.325], [0.954, 0.134, 13.259]]}, "run_times": ["melt and quench of 2 cells with the learned potential PET-MAD, 64 runs (167 atoms): 2,367 to 5,486 s each on 4 vCPUs (AMD EPYC, Intel Xeon).", "r²SCAN relaxation, 128 runs (167 atoms): 151 to 1,305 s each on 16 vCPUs (AMD EPYC, Intel Xeon).", "HSE06 single point, 4 runs (167 atoms): 779 to 1,494 s each on 16 vCPUs (AMD EPYC, Intel Xeon)."]}